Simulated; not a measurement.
{"formula": "AgGaSe2", "space_group": "I-42d", "property": "point defect", "of": {"defect": "Ag on Ga's site"}, "method": {"name": "DD-RSH-CAM supercell at one k-point, with the atoms held where r²SCAN left them after a search in PBEsol, and corrected for its size", "program": "VASP 6.6.1, with our DFT code for the band gap and the permittivities, and pydefect 0.10.1 for the correction", "known_error": "This sort of defect wasn't checked systematically, but donors' levels deeper than 0.1 eV were 0.4 eV from measured ones on average, and anion vacancies' 0.2 eV."}, "notes": ["The remaining notes are on the crystal's structure and ground state.", "r²SCAN puts Cu's and Ag's filled d levels too high, so such a compound's gap is typically 0.6 to 1.1 eV too narrow, and can close."], "caution": "Some of these results are doubtful; see the notes after them.", "values": {"stable_charges": null, "transition_levels": null}, "structure": {"cell": {"a": 6.016, "c": 10.995}, "sites": [["Ag", "4a", 0, 0, 0], ["Ga", "4b", 0, 0, 0.5], ["Se", "8d", 0.2823, 0.25, 0.125]], "relaxed_in": "r²SCAN", "starting_structure": "a measured one from the Crystallography Open Database"}, "ground_state": {"method": "r²SCAN", "program": "our DFT code", "energy_above_hull_meV_per_atom": 0, "magnetic_order": "none"}, "notes_on_the_results": {"notes": ["Charges from +2 to −4 were calculated, in a supercell of 48 atoms whose images lie 11.0 Å apart. There, at one mean-value k-point, away from Γ, VASP relaxed 20 defect structures with PBEsol, and then, with r²SCAN, the best at each charge that the defect held. A relaxation stops, often at its first step in the second functional, once it is predicted to gain under 4 meV more in the first or 8 meV in the second, and that gain is counted. One that runs out of steps may have up to 50 meV left. The size correction (after Kumagai and Oba) uses a static permittivity of 10.6.", "VASP then ran DD-RSH-CAM on five of the defect's structures and on the perfect cell, with the atoms held. Those are the states that were stable in r²SCAN or might become so, and the hybrid hasn't tested any other charge. The valence-band top is the perfect cell's highest level, moved by r²SCAN's step from its k-point to the true top, and the gap of 1.9 eV is DD-RSH-CAM's by our DFT code. DD-RSH-CAM's share of exact exchange falls from 100% at short range to 13% at long range, which is the inverse of the crystal's electronic permittivity, and is half way between at 0.4 Å.", "Its levels in DD-RSH-CAM aren't settled, since at a charge of +1 a carrier has a wide orbital, which in so small a cell gains up to 0.2 eV too much by exchange with itself.", "Counting from the valence-band top, the study from r²SCAN's energies, in HSE06's gap of 1.4 eV, has (0/−1) at 0.62 eV; (−1/−2) at 1.05 eV. That puts (0/−1) 0.78 eV and (−1/−2) 0.35 eV below HSE06's conduction-band bottom. Not all of that study's levels are settled.", "These further numbers aren't settled. By DD-RSH-CAM's own states, at +2, +1, 0, −1 and −2, (+1/0) lies 0.06 eV above the valence-band top, (0/−1) lies 0.61 eV above the valence-band top and (−1/−2) lies 0.78 eV below the conduction-band bottom. The energy of a hole in a wide orbital depends on the cell. At its one k-point, the perfect crystal's highest filled level lies 0.25 eV below the valence-band top, and the hole gains up to 0.22 eV by exchange with itself."]}, "run_times": {"this_property": ["Our DFT code, r²SCAN DFPT permittivity and Born charges with their ground state (8 atoms, 5×5×5 k-mesh, 5×5×5 k-mesh for the density and further k-points of its own for the field's response): 75 s on 4 vCPUs (Intel Xeon 6975P-C).", "Our DFT code, RPA@r²SCAN dielectric matrix at one q-point with its ground state (8 atoms, 4 k-points, 830 empty bands, 150 eV screening cutoff): 22 s on 16 vCPUs (AMD EPYC).", "Our DFT code, DD-RSH-CAM single point (8 atoms, 75 k-points): 48 s on 16 vCPUs (AMD EPYC).", "Our DFT code, DD-RSH-CAM's screened stand-in single point with band energies (8 atoms, 75 k-points, bands at 2 k-points): 63 s on 16 vCPUs (Intel Xeon).", "Our DFT code, r²SCAN single point (8 atoms, 75 k-points): 5 s on 4 vCPUs (Intel Xeon 6975P-C).", "Our DFT code, HSE06 single point with band energies (8 atoms, 75 k-points, bands at 2 k-points): 47 s on 16 vCPUs (AMD EPYC).", "Our DFT code, r²SCAN single point with band energies (8 atoms, 5×5×5 k-mesh, bands at 4 k-points): 12 s on 4 vCPUs (AMD EPYC).", "Our DFT code, r²SCAN DFPT Γ-point phonons, permittivity and Born charges with their ground state (8 atoms, 5×5×5 k-mesh, 5×5×5 k-mesh for the density and further k-points of its own for the field's response): 45 s on 16 vCPUs (AMD EPYC).", "pydefect, finite-size charge corrections, 30 runs: 1 to 4 s each on 4 vCPUs, summing to 67 s.", "Its runs, timed or not, include those on the perfect crystal, and the semilocal search for the defect's structures."]}}